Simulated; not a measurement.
{"formula": "IrBiSb", "space_group": "P2_1/c", "property": "electric field gradients and quadrupole couplings", "method": {"name": "r²SCAN", "program": "dft", "known_error": "These runs use's own PAW data, which differ from the ground state's."}, "notes": ["Spin–orbit coupling is left out, which can move the gradients at and beside Ir, Bi and Sb. In our tests it moved some heavy elements' by next to nothing, and Bi's in Bi₂Se₃ by over half.", "The remaining notes are on the crystal's structure and ground state.", "Without spin–orbit coupling, the gap in r²SCAN of a compound of Pb, Bi or Po can be far wider than the real one, as it is in PbTe and Bi₂Te₃."], "values": {"sites": {"Ir": {"Vzz_1e21_V_per_m2": 11.8, "asymmetry": 0.47, "isotope": "191Ir", "quadrupole_coupling_size_MHz": 232, "highest_NQR_line_MHz": 120}, "Bi": {"Vzz_1e21_V_per_m2": -23.4, "asymmetry": 0.74, "Vzz_axis": "towards a neighbouring Ir", "isotope": "209Bi", "quadrupole_coupling_size_MHz": 238, "highest_NQR_line_MHz": 37.9}, "Sb": {"Vzz_1e21_V_per_m2": -18.7, "asymmetry": 0.49, "isotope": "121Sb", "quadrupole_coupling_size_MHz": 245, "highest_NQR_line_MHz": 70.6}}}, "structure": {"cell": {"a": 6.804, "b": 6.716, "c": 6.877, "beta": 114.97}, "sites": [["Ir", "4e", 0.2182, 0.0074, 0.2076], ["Bi", "4e", 0.351, 0.6362, 0.1263], ["Sb", "4e", 0.1524, 0.1391, 0.8278]], "relaxed_in": "r²SCAN", "starting_structure": "a calculated one, made by putting other elements into a structure from the Materials Project or the Crystallography Open Database and relaxing it with the learned potential PET-OMat"}, "ground_state": {"method": "r²SCAN", "program": "dft", "energy_above_hull_meV_per_atom": 0, "magnetic_order": "none"}, "notes_on_the_results": {"notes": ["The gradients are for atoms at rest. Vzz is the tensor's principal value of largest size. A coupling is the size of eQVzz/h, for the isotope's tabulated quadrupole moment Q (Stone, IAEA, INDC(NDS)-0833, 2021, and for Bi arXiv:2503.19488).", "By Löwdin's projections in the DFT code, Bi's p orbital along the axis of Vzz holds 1.13 electrons, and the two across it 1.03 each on average. These counts move charge from anions to cations, so they compare only between sites with like neighbours, and to about 0.03 electron. In our tests an imbalance of under 0.2 electron followed the gradient poorly.", "The gradient at Ir is less sure than the known error says."]}, "run_times": {"this_property": ["r²SCAN single point with electric field gradients (12 atoms, 300 k-points): 99 s on 4 vCPUs (Intel Xeon).", "r²SCAN single point (12 atoms, 300 k-points): 22 s on 16 vCPUs (AMD EPYC).", "Together these used 12 vCPU-minutes."]}}